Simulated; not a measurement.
{"formula": "CdSb2O6", "space_group": "P-31m", "property": "band gap under pressure", "method": {"name": "r²SCAN, from cells of slightly less and more volume with the shape and atoms relaxed, at 0 K", "program": "dft", "known_error": "In our tests of r²SCAN on nine mostly stiff crystals without moments, the gap's dE/d ln V was on average 1.0 eV from the measured one and its dE/dP 7 meV per GPa, though a soft crystal's error per GPa can be many times that."}, "notes": ["The slopes leave out spin–orbit coupling, which can change them.", "The remaining notes are on the crystal's structure and ground state.", "The gap of an oxide of Zn, Cd, In or tetravalent Sn in r²SCAN is often half the real one."], "structure": {"cell": {"a": 5.26, "c": 4.827}, "sites": [["Cd", "1a", 0, 0, 0], ["Sb", "2d", "1/3", "2/3", 0.5], ["O", "6k", 0.3657, 0, 0.2764]], "relaxed_in": "r²SCAN", "starting_structure": "a calculated one from the Materials Project"}, "values": {"gap_slope_with_pressure_meV_per_GPa": 40.2, "gap_slope_with_log_volume_eV": -4.64, "least_direct_gap_slope_with_log_volume_eV": -4.11, "hydrostatic_bulk_modulus_GPa": 115}, "ground_state": {"method": "r²SCAN", "program": "dft", "energy_above_hull_meV_per_atom": 0, "band_gap_eV": 2.42, "band_gap_with_spin_orbit_eV": 2.43, "magnetic_order": "none"}, "notes_on_the_results": {"notes": ["With 2% less and more volume (steps of 0.02 in ln V), and the shape and atoms relaxed, the pressure changes by +2.42 and −2.19 GPa, which is a bulk modulus of 115 GPa. Each 1% of volume changes a by 0.16% and c by 0.69%.", "The r²SCAN gap changes by +93 meV when squeezed and by −93 meV when stretched, so dE/d ln V is −4.64 eV and dE/dP is 40.2 meV per GPa.", "The least direct gap changes by +82 meV when squeezed and by −82 meV when stretched, so its dE/d ln V is −4.11 eV and its dE/dP is 35.6 meV per GPa."]}, "run_times": {"this_property": ["r²SCAN relaxation in a fixed cell, 5 runs (9 atoms, 392 k-points): from 5 s (1 step) to 13 s (3 steps) on 16 vCPUs (AMD EPYC), summing to 43 s.", "r²SCAN single point with band energies, 3 runs (9 atoms, 96 k-points): from 4 s (bands at 36 k-points) to 11 s (bands at 40 k-points) on 4 vCPUs (AMD EPYC), summing to 20 s.", "Together these used 13 vCPU-minutes."]}}